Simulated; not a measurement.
{"material": "amorphous SiO₂/largely crystalline HfO₂ with an oxide layer of 75% W and 25% Nb", "family": "dipole layers between amorphous silica and largely crystalline hafnia", "design": {"dopant": "W", "codopant": "Nb", "share": 25}, "added_cations_1e14_per_cm2": {"Nb": 1.81, "W": 5.44}, "method": "Learned potentials made this structure. NEP89 quenched the two films, and PET-MAD relaxed them, and then, with every mass set to 25 u, melted the middle of the stack at 5000 K, held it at 3200 K for 4.5 ps, cooled it to 1400 K in 9 ps and then to 100 K, and relaxed it. r²SCAN at 500 eV (PAW, Γ point, dipole correction) then relaxed it for up to 12 steps, towards 0.12 eV/Å. Atoms tagged 0 stayed where the potentials put them, and those tagged 2 moved as one body. The undoped stacks' and crystalline oxides' values were calculated beforehand in the DFT code, with the same PAW files. A threshold shift is the vacuum step of a blank, which is the same stack with a layer of HfO₂, less this stack's.", "check_against_measurements": "This method missed its check: for six elements, differences between mean shifts were 0.32 V off, where 0.25 was allowed and predicting no change gives 0.44. That supports a large change's direction, and not its size. The other quantities are unchecked. No measured shift was compared for Nb. No measured shift was compared for W.", "limits": "There is no silicon channel, gate metal or fixed charge, and the layer was put at the interface by hand. The potentials have no explicit long-range electrostatics. PET-MAD's energies favour large dipoles more than r²SCAN's do, so it probably exaggerates differences between layers. The slab's free faces can set its gap. The melt's height is fixed by an assumed volume for each oxide, which the added thickness mostly repeats.", "note": "This is one small glass. Its step scatters from glass to glass by 0.6 to 1.2 V, depending on the layer, so only the mean of many is a prediction. A state's shares are as the DFT code divides it among the atoms, and another division would give other shares.", "zero_of_the_shifts": "The blank only adds HfO₂ to HfO₂, which should shift nothing, yet its vacuum step lies 0.26 ± 0.05 V from that of the stack with no layer, for an unknown cause. So the zero of these shifts is unsure by about that much, and those from the blank were mostly more negative than the measured ones. This layer's mean shift is negative from the blank and positive from the stack with no layer, so the calculation doesn't show which way it moves a threshold.", "threshold_shift_of_all_cells_V": {"mean": -0.154, "standard_error": 0.077, "cells": 127, "mean_from_the_stack_with_no_layer": 0.11}, "r2SCAN": {"vacuum_step_hafnia_less_silica_eV": -0.321, "slab_gap_eV": 2.384, "highest_filled_state_shares": {"O": 0.96, "Si": 0.0, "Hf": 0.04, "Nb": 0.0, "W": 0.0}, "lowest_empty_state_shares": {"O": 0.37, "Si": 0.01, "Hf": 0.04, "Nb": 0.11, "W": 0.47}, "threshold_shift_V": -1.381, "largest_force_left_eV_per_angstrom": 0.1, "dopants": {"Nb": {"effective_coordination_number": 4.81, "oxygen_bond_angstrom": 1.918, "share_of_its_oxygens_on_Si": 0.3, "share_of_its_oxygens_on_Hf": 0.3}, "W": {"effective_coordination_number": 4.59, "oxygen_bond_angstrom": 1.846, "share_of_its_oxygens_on_Si": 0.11, "share_of_its_oxygens_on_Hf": 0.68}}, "Si_O_Si_bridges": 43, "oxygens_on_one_Si": 10, "O_O_bonds": 0}, "structure_from_the_learned_potentials": {"cell_angstrom": [10.5, 10.5, 30.0], "elements": "O O O O O Si Si Si Si O Si Si O O O O O O O O Si Si O O Si Si O O O O Si O O Si Si O O Si O O Si Si Si Si O Si O O O O O O Si Si O O O Si O O O O O Si O O O O O Si O O Hf O Hf Hf Hf Hf O O O O O O O O O O O Hf O O O O O O O O O O O O O O Hf Hf Hf O O O O O Hf Hf Hf O O O O O Hf Hf Hf Hf Hf Hf O Hf O Hf Hf O O O O O Hf Hf O O Hf O O O O O O O Nb O O O O O O O O O O W O Nb O O O W O W O O W W O W O", "tags": "0110100111100100111001010110001111000011111110111000011100000000001110012211112111212112212221211212122112122121212112121221222211221111212221121111111111111111111111111111111", "positions_angstrom": [[1.5, 6.109, 8.382], [7.208, 9.66, 13.11], [0.797, 0.942, 10.756], [9.453, 1.032, 5.055], [7.536, 7.25, 14.246], [4.208, 8.184, 6.06], [9.647, 2.476, 5.85], [8.708, 6.396, 10.872], [8.97, 7.406, 15.018], [3.481, 9.582, 10.044], [7.742, 4.3, 9.347], [3.072, 6.487, 8.248], [7.533, 4.379, 7.751], [9.506, 5.218, 11.729], [8.498, 3.562, 5.436], [2.8, 2.696, 7.374], [4.913, 3.218, 12.355], [1.105, 3.617, 10.92], [6.0, 8.374, 18.789], [9.347, 2.106, 7.413], [7.524, 4.675, 6.165], [10.003, 3.85, 10.99], [7.769, 8.031, 7.493], [2.753, 1.955, 9.714], [6.704, 9.218, 7.523], [0.372, 7.226, 8.699], [9.361, 10.386, 12.053], [3.265, 4.152, 5.29], [8.193, 6.123, 5.78], [9.105, 8.671, 5.253], [1.834, 2.152, 10.983], [7.018, 1.656, 12.507], [9.012, 0.631, 9.566], [6.124, 0.297, 12.508], [9.963, 10.041, 5.566], [0.976, 9.902, 5.047], [5.645, 8.907, 6.338], [2.952, 1.328, 8.238], [5.631, 0.155, 10.986], [9.684, 9.12, 18.805], [7.037, 8.002, 12.913], [2.654, 8.244, 10.29], [9.712, 0.977, 10.969], [6.513, 3.133, 11.953], [9.779, 6.958, 9.828], [2.338, 2.895, 5.817], [2.532, 1.918, 12.439], [3.468, 6.911, 9.773], [6.869, 3.321, 10.361], [3.351, 7.867, 7.413], [0.69, 3.065, 5.685], [9.98, 10.101, 7.188], [4.397, 5.188, 5.928], [4.902, 10.182, 9.618], [5.9, 9.121, 8.93], [4.831, 5.886, 14.133], [5.934, 4.643, 5.725], [2.359, 10.478, 5.662], [3.961, 5.355, 7.496], [3.424, 9.337, 5.24], [2.252, 0.192, 7.294], [2.692, 1.472, 5.067], [4.458, 0.77, 8.502], [8.807, 7.499, 6.386], [10.143, 7.243, 7.25], [4.354, 6.725, 5.313], [1.27, 8.402, 9.427], [9.329, 3.949, 9.509], [9.373, 2.466, 11.59], [9.003, 0.622, 7.97], [7.481, 0.161, 7.54], [2.579, 8.129, 11.902], [3.824, 4.989, 24.524], [4.974, 3.238, 24.949], [5.552, 8.415, 20.763], [9.214, 0.151, 13.957], [0.717, 5.082, 20.467], [2.369, 8.528, 20.849], [10.224, 3.248, 24.953], [1.258, 10.256, 21.278], [8.164, 1.952, 17.654], [10.449, 5.865, 18.608], [2.532, 3.246, 24.9], [0.929, 8.082, 16.655], [5.295, 4.989, 23.135], [10.294, 0.341, 16.784], [6.453, 6.513, 21.305], [5.294, 8.491, 23.133], [10.221, 10.247, 24.948], [3.918, 0.772, 18.971], [7.779, 10.245, 24.899], [7.821, 8.495, 22.941], [5.295, 1.492, 23.13], [9.204, 4.622, 20.735], [2.53, 10.243, 24.896], [1.731, 8.205, 18.992], [8.744, 7.217, 16.596], [2.574, 1.498, 22.941], [10.014, 6.28, 14.542], [2.572, 8.496, 22.936], [0.96, 3.248, 21.243], [4.971, 10.242, 24.946], [4.969, 6.74, 24.948], [6.732, 3.353, 21.209], [8.588, 5.675, 17.758], [1.16, 10.248, 23.423], [2.218, 3.306, 17.802], [7.823, 4.994, 22.944], [10.22, 6.744, 24.949], [2.644, 2.19, 19.545], [7.778, 6.748, 24.899], [4.007, 9.849, 20.364], [6.413, 3.242, 23.424], [7.381, 1.426, 20.745], [1.163, 3.248, 23.425], [1.613, 0.194, 18.683], [4.125, 2.639, 17.554], [7.824, 1.497, 22.942], [9.362, 4.094, 16.628], [7.781, 3.245, 24.9], [6.146, 2.649, 17.459], [3.822, 8.491, 24.522], [9.072, 8.494, 24.527], [1.772, 6.591, 17.806], [6.409, 6.741, 23.424], [9.076, 4.994, 24.528], [2.528, 6.746, 24.892], [3.827, 1.491, 24.524], [3.963, 7.352, 20.756], [0.745, 1.459, 20.304], [6.411, 10.243, 23.423], [0.044, 8.496, 23.137], [6.564, 10.187, 21.28], [5.893, 1.454, 19.176], [0.327, 2.581, 18.378], [7.152, 4.213, 18.832], [9.076, 1.497, 24.528], [1.072, 5.144, 14.654], [0.046, 1.5, 23.137], [2.573, 4.991, 22.939], [1.158, 6.745, 23.42], [3.45, 3.534, 14.451], [9.45, 8.92, 14.716], [0.044, 4.996, 23.135], [6.897, 4.231, 13.105], [1.186, 6.803, 21.281], [7.959, 6.44, 19.47], [5.958, 1.066, 16.164], [4.648, 10.419, 15.548], [0.686, 0.712, 14.005], [3.796, 7.024, 17.337], [3.549, 8.707, 14.637], [7.491, 5.758, 10.012], [5.959, 3.727, 15.656], [9.231, 1.313, 20.273], [2.348, 6.224, 13.723], [8.081, 7.571, 11.759], [5.472, 7.827, 12.568], [9.054, 1.842, 15.097], [5.476, 7.596, 17.258], [3.984, 10.117, 17.322], [3.674, 7.507, 13.335], [3.11, 1.021, 15.171], [2.235, 4.93, 19.072], [1.868, 5.04, 16.484], [1.894, 2.01, 14.208], [0.812, 3.465, 13.682], [0.512, 9.484, 17.81], [1.208, 2.561, 16.029], [6.443, 6.152, 17.104], [7.491, 5.056, 20.611], [5.138, 4.149, 14.088], [5.003, 0.264, 13.631], [9.674, 2.278, 16.773], [5.822, 8.706, 15.897]]}, "structure_after_r2SCAN": {"cell_angstrom": [10.5, 10.5, 30.0], "elements": "O O O O O Si Si Si Si O Si Si O O O O O O O O Si Si O O Si Si O O O O Si O O Si Si O O Si O O Si Si Si Si O Si O O O O O O Si Si O O O Si O O O O O Si O O O O O Si O O Hf O Hf Hf Hf Hf O O O O O O O O O O O Hf O O O O O O O O O O O O O O Hf Hf Hf O O O O O Hf Hf Hf O O O O O Hf Hf Hf Hf Hf Hf O Hf O Hf Hf O O O O O Hf Hf O O Hf O O O O O O O Nb O O O O O O O O O O W O Nb O O O W O W O O W W O W O", "tags": "0110100111100100111001010110001111000011111110111000011100000000001110012211112111212112212221211212122112122121212112121221222211221111212221121111111111111111111111111111111", "positions_angstrom": [[1.5, 6.109, 8.382], [6.996, 9.602, 13.049], [0.705, 0.842, 10.754], [9.453, 1.032, 5.055], [7.223, 7.195, 14.186], [4.208, 8.184, 6.06], [9.647, 2.476, 5.85], [8.628, 6.35, 10.872], [8.628, 7.366, 14.999], [3.424, 9.552, 9.98], [7.647, 4.246, 9.36], [3.072, 6.487, 8.248], [7.533, 4.379, 7.751], [9.408, 5.158, 11.734], [8.498, 3.562, 5.436], [2.8, 2.696, 7.374], [4.722, 3.144, 12.329], [0.989, 3.531, 10.869], [5.488, 8.31, 18.815], [9.347, 2.106, 7.413], [7.524, 4.675, 6.165], [9.895, 3.763, 11.028], [7.769, 8.031, 7.493], [2.674, 1.884, 9.723], [6.704, 9.218, 7.523], [0.336, 7.186, 8.711], [9.202, 10.282, 12.028], [3.265, 4.152, 5.29], [8.193, 6.123, 5.78], [9.105, 8.671, 5.253], [1.722, 2.072, 10.973], [6.846, 1.618, 12.539], [8.95, 0.611, 9.557], [5.925, 0.271, 12.522], [9.963, 10.041, 5.566], [0.976, 9.902, 5.047], [5.645, 8.907, 6.338], [2.952, 1.328, 8.238], [5.497, 0.156, 10.986], [9.146, 9.121, 18.654], [6.812, 7.944, 12.828], [2.582, 8.237, 10.266], [9.624, 0.889, 10.986], [6.33, 3.093, 11.96], [9.734, 6.879, 9.833], [2.338, 2.895, 5.817], [2.334, 1.861, 12.46], [3.433, 6.911, 9.778], [6.731, 3.293, 10.372], [3.351, 7.867, 7.413], [0.69, 3.065, 5.685], [9.98, 10.101, 7.188], [4.397, 5.188, 5.928], [4.855, 10.152, 9.6], [5.892, 9.118, 8.929], [4.594, 5.858, 14.086], [5.934, 4.643, 5.725], [2.359, 10.478, 5.662], [3.961, 5.355, 7.496], [3.424, 9.337, 5.24], [2.252, 0.192, 7.294], [2.692, 1.472, 5.067], [4.458, 0.77, 8.502], [8.807, 7.499, 6.386], [10.143, 7.243, 7.25], [4.354, 6.725, 5.313], [1.198, 8.387, 9.413], [9.208, 3.843, 9.555], [9.286, 2.369, 11.632], [9.003, 0.622, 7.97], [7.481, 0.161, 7.54], [2.423, 8.136, 11.863], [3.141, 4.974, 24.496], [4.291, 3.223, 24.92], [4.954, 8.399, 20.762], [8.927, 0.11, 13.916], [0.175, 5.057, 20.459], [1.755, 8.516, 20.832], [9.541, 3.233, 24.924], [0.622, 10.234, 21.236], [7.712, 1.902, 17.553], [9.931, 5.797, 18.6], [1.849, 3.231, 24.871], [0.467, 8.03, 16.612], [4.611, 4.975, 23.107], [9.888, 0.339, 16.678], [5.842, 6.475, 21.263], [4.61, 8.476, 23.104], [9.537, 10.232, 24.919], [3.395, 0.73, 18.936], [7.096, 10.23, 24.87], [7.138, 8.48, 22.913], [4.612, 1.478, 23.102], [8.644, 4.613, 20.764], [1.846, 10.228, 24.867], [1.171, 8.178, 18.958], [8.323, 7.095, 16.549], [1.89, 1.483, 22.912], [9.716, 6.295, 14.489], [1.888, 8.482, 22.907], [0.359, 3.206, 21.2], [4.288, 10.227, 24.917], [4.286, 6.725, 24.919], [6.132, 3.333, 21.173], [8.088, 5.598, 17.739], [0.476, 10.233, 23.394], [1.762, 3.3, 17.786], [7.139, 4.979, 22.915], [9.537, 6.729, 24.92], [2.129, 2.16, 19.505], [7.094, 6.733, 24.87], [3.416, 9.829, 20.334], [5.73, 3.227, 23.395], [6.813, 1.399, 20.748], [0.48, 3.233, 23.396], [1.12, 0.151, 18.647], [3.659, 2.656, 17.529], [7.141, 1.482, 22.914], [8.919, 4.064, 16.577], [7.098, 3.23, 24.872], [5.686, 2.654, 17.507], [3.139, 8.476, 24.493], [8.389, 8.48, 24.498], [1.286, 6.553, 17.81], [5.726, 6.727, 23.395], [8.392, 4.979, 24.499], [1.845, 6.732, 24.863], [3.144, 1.476, 24.495], [3.352, 7.346, 20.749], [0.187, 1.434, 20.24], [5.727, 10.228, 23.394], [-0.64, 8.482, 23.108], [5.93, 10.186, 21.26], [5.378, 1.41, 19.149], [-0.144, 2.533, 18.299], [6.647, 4.124, 18.794], [8.393, 1.482, 24.499], [0.768, 5.162, 14.586], [-0.638, 1.486, 23.108], [1.89, 4.977, 22.91], [0.474, 6.731, 23.392], [3.194, 3.522, 14.396], [9.088, 8.898, 14.742], [-0.64, 4.981, 23.106], [6.675, 4.2, 13.11], [0.551, 6.807, 21.248], [7.411, 6.365, 19.45], [5.563, 1.04, 16.202], [4.323, 10.378, 15.549], [0.391, 0.718, 13.951], [3.302, 7.029, 17.324], [3.282, 8.66, 14.599], [7.418, 5.714, 10.002], [5.646, 3.689, 15.643], [8.662, 1.317, 20.251], [2.094, 6.206, 13.676], [7.939, 7.513, 11.739], [5.249, 7.781, 12.466], [8.671, 1.825, 14.997], [5.002, 7.565, 17.261], [3.55, 10.076, 17.285], [3.459, 7.462, 13.308], [2.817, 1.014, 15.127], [1.723, 4.912, 19.077], [1.448, 5.046, 16.454], [1.593, 2.009, 14.195], [0.58, 3.484, 13.587], [0.033, 9.453, 17.73], [0.849, 2.563, 15.955], [5.955, 6.11, 17.109], [6.931, 5.033, 20.63], [4.887, 4.11, 14.059], [4.804, 0.213, 13.643], [9.218, 2.253, 16.7], [5.481, 8.682, 15.941]]}, "run_times": ["melt and quench of 2 cells with the learned potential PET-MAD, 64 runs (175 atoms): 2,221 to 6,387 s each on 4 vCPUs (AMD EPYC, Intel Xeon).", "r²SCAN relaxation, 128 runs (175 atoms): 112 to 1,471 s each on 16 vCPUs (AMD EPYC, Intel Xeon).", "HSE06 single point, 4 runs (175 atoms): 628 to 1,194 s each on 16 vCPUs (AMD EPYC, Intel Xeon)."]}